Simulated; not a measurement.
{"title": "Selective deposition: binding and first reactions of SiH₃Me [methylsilane] on Si(100)-(2×1), with one Cl on each dimer atom", "notation": "A star marks what is bound to the surface. Me is methyl.", "series": [{"series": "Selective deposition: SiH₃Me [methylsilane] on each surface", "what_changes": "the surface"}, {"series": "Selective deposition: each precursor on Si(100)-(2×1), with one Cl on each dimer atom", "what_changes": "the precursor"}], "method": {"slab": "The slab was cut from the bulk crystal, with 7 atomic layers and an H-capped back. The lowest 2 layers and their H are held. For this record DFT relaxed all but the 32 held atoms of the slab's 80 (Si₅₆H₁₆Cl₈), in a periodic cell of 10.87 by 10.87 Å at 90° (1.18 nm²) that is 30 Å high.", "dft": "Plane-wave PAW DFT, with a cutoff of 510 eV (around which the plane waves fade out), a 2×2 mesh of k-points shifted from Γ by 0.5 and 0.5 of a step, Gaussian smearing of 0.01 eV and a dipole correction. Each gas is one molecule in a box, at the same cutoff. Structures were converged on r²SCAN+rVV10's own forces, to 0.03 eV/Å unless a doubt says otherwise, by our optimiser, in which a learned potential only chooses the next point. Each energy is then a single point with a search for lower electronic states, magnetic ones included. The values in HSE06-D3(BJ), optB88-vdW, rev-vdW-DF2 and ωB97M-V are such single points on r²SCAN+rVV10's structures, and not those methods' own minima or saddles.", "search_for_poses": "Poses of the whole molecule were proposed by the learned potential PET-MAD-S 1.6.0 and another learned potential, from 240 starts and by brief heating. DFT relaxed 6 of the lowest. The bound state is the lowest that stayed whole, of those and of the reactions' own starts, and a lower one may exist.", "search_for_reactions": "The sorts of reaction were chosen by rule, from the molecule's groups and the face's sites. Each was searched with the potential PET-MAD (PET-MAD-S 1.6, learned from r²SCAN without spin), with D3(BJ) added, from many docked starts at a few sites of each kind and from the lowest poses, by climbing from half-made bonds and by driving them. A second search with a learned potential proposed further paths. DFT followed the likeliest paths of the likeliest sorts, going by their tops and by how firmly their products are held. A product is its own path's, and a lower one may lie at another site. A saddle has a negative curvature in DFT, and was followed down on both sides. No barrier was searched for between the gas, the bound state and a path's own start. A lower path, or another reaction altogether, may exist.", "warnings": "The optimiser's points go through the program's interface for dynamics, which can warn of a trajectory's energy whenever the search jumps to an unrelated structure. A real change of electronic state at a given structure shows against its single point, and is then listed as a doubt.", "states": "All of these are r²SCAN+rVV10's, unless a key names another method. An atom's number is its place in the cell, and a bonded neighbour is any atom within about 1.3 times the sum of the covalent radii, which at a saddle can be a mere contact. Energies count from the surface before the step, with any arriving gas far away. An imaginary wavenumber is from DFT's curvature along a direction that the optimiser's model gave, so its size is a lower limit. Bader's charges are left out where their basins were doubtful, and on a slab with covalent bonds between like atoms, where their signs can mislead. Löwdin's are on another scale, and are too positive by the electrons that their orbitals miss, as their mean shows. A slab's gap and edges are those of the whole thin slab at its k-points, surface states and underside included, so they aren't the material's own. Those points omit Γ, so they can overstate even the slab's gap, and serve only to compare states. Where a molecule has no bound empty level, its LUMO is a state of its box. The dipole is the whole cell's, and is positive where its positive end is on top. Lists of vibrations hold the other atoms still, and so can give a smaller imaginary one. Positions are those of the molecule and the atoms that hold it, with the vacuum along +z."}, "known_errors": ["This method's transition states missed our check against measurements: r²SCAN+rVV10 put 18 of 19, mostly of small molecules on silicon and metals, lower against the gas than experiments do, and was off by 0.38 eV on average (76% of their mean size, or 3.7 decades in a rate at 250 °C), and rev-vdW-DF2 by 0.30 eV (59%). A second check judged r²SCAN+rVV10's mean errors by pass marks that we fixed beforehand. Its measurements are mostly of small molecules, and its desorptions mostly of weakly bound ones, near 200 K. The 55 free-energy barriers to desorption from metals were 22% off, mostly too high, which passes, but is no better than guessing one value for all (rev-vdW-DF2 was 30% off, mostly too low, and misses). Without Au and Ag r²SCAN+rVV10's error is 32%, which would miss. The 31 on bare oxides and graphite were 18% off, which passes (rev-vdW-DF2 was 29% off, and misses). The 20 prefactors of desorption were 1.5 decades off, mostly too high, which only just passes, but is no better than guessing one value for all. The 16 free-energy barriers to a first reaction on metals were 26% off, mostly too low, which misses (rev-vdW-DF2 was 26% off, mostly too low, and misses). The 14 free-energy barriers to a layer's decomposition on metals were 51% off, mostly too high, which misses, and is no better than guessing one value for all (rev-vdW-DF2 was 50% off, and misses). The worst was four times too high, in a perfect layer that left its fragments no free site, and 3 more layers gave no value. The 10 chances that a precursor reacts at a collision were 4.2 decades off, too high in 8, which misses, and is no better than guessing one value for all (rev-vdW-DF2 was 4.0 decades off, too high in 8, and misses). About half of those references are our estimates from the dose that saturates a face, whereas the calculation is for its best site. The 12 chances that H₂ or CH₄ reacts at a collision with a metal were 1.6 decades off, too high in 12, which passes (rev-vdW-DF2 was 1.0 decades off, too high in 10, and passes). The 43 full layers' densities were 27% off, which misses. On metals the outcome was right for 42 of 43 molecules that react on heating, and 18 of 27 that leave whole, which misses. Another 5 of its slowest cases hadn't ended. No rate was checked for a precursor of Mo, Ru or Hf, on a native oxide, or for any precursor on a layer.", "In r²SCAN+rVV10, 39 bound states moved by 0.02 eV on average (1% of the binding), and by 0.2 eV at most. The tops of 34 fastest reactions moved by 0.11 eV (11% of the barrier): four were lower by 0.1 to 0.5 eV, and three were higher, the worst by 0.8 and 1.2 eV. Once a slower reaction's top fell by 0.5 eV, which made it the fastest. Both searches share their potentials and their rules for sites, so they can miss the same path.", "Outside the rates, energies are electronic ones, extrapolated to no smearing, with no zero-point, thermal or entropy terms and no spin–orbit coupling. They hold for this slab and coverage, and the slab's size wasn't varied for this case.", "The face is one ideal slab, without steps, defects or impurities other than any that its description names, and it carries one such molecule in each cell.", "These are calculated steps on ideal slabs, and no forecast of whether or where a film grows, even where the methods agree. A rule that we built on such steps called 22 of 50 published cases of selective deposition rightly (44%), where always saying “no selectivity” gets 25."], "binding": {"value": {"quantity": "adsorption energy, which is negative where it binds. With its sign turned it's the barrier to desorption, if none lies in the way of adsorption", "eV": {"r²SCAN+rVV10": -0.2, "HSE06-D3(BJ)": -0.23, "optB88-vdW": -0.26, "rev-vdW-DF2": -0.18, "ωB97M-V": -0.22}, "agreement": "The slab's 5 methods with dispersion agree on the sign, and span 0.08 eV, or 40% of r²SCAN+rVV10's value."}, "relaxed_poses_above_the_lowest_in_r²SCAN+rVV10_eV": "0.00, 0.00, 0.00, 0.01, 0.01, 0.01. These are the relaxations' own energies, before any search for a lower magnetic state.", "held_by": "no bond or hydrogen bond, going by distances", "shortest_distances_Å": {"its Si to the face's Cl": 3.71}, "states": {"the surface alone": {"bonded_neighbours_Å": {"Cl74": "Si50 2.06", "Cl79": "Si55 2.06"}, "loewdin_charges_e": {"Cl74": -0.2, "Cl79": -0.2, "mean of all atoms": 0.04}, "gap_eV": {"r²SCAN+rVV10": 1.5, "HSE06-D3(BJ)": 1.95}, "band_edges_from_the_vacuum_eV": {"r²SCAN+rVV10": {"highest_filled": -6.22, "lowest_empty": -4.71}, "HSE06-D3(BJ)": {"highest_filled": -6.55, "lowest_empty": -4.6}}, "dipole_e_Å": -0.66}, "the free molecule": {"bonded_neighbours_Å": {"Si81": "H82 1.48, H84 1.48, H83 1.48, C85 1.87", "H86": "C85 1.09"}, "loewdin_charges_e": {"Si81": 0.74, "H86": 0.22, "mean of all atoms": 0.04}, "homo_lumo_gap_eV": {"r²SCAN+rVV10": 8.06, "HSE06-D3(BJ)": 8.33}}, "the bound molecule": {"bonded_neighbours_Å": {"Cl74": "Si50 2.06", "Cl79": "Si55 2.06", "Si81": "H83 1.48, H82 1.49, H84 1.49, C85 1.87", "H86": "C85 1.09"}, "loewdin_charges_e": {"Cl74": -0.2, "Cl79": -0.19, "Si81": 0.72, "H86": 0.2, "mean of all atoms": 0.04}, "gap_eV": {"r²SCAN+rVV10": 1.5, "HSE06-D3(BJ)": 1.95}, "dipole_e_Å": -0.72}}, "vibrations": {"method": "r²SCAN+rVV10, harmonic, with imaginary wavenumbers written as negative", "moving_atoms": "CH6Si", "zero_point_energy_less_the_reactants_eV": 0.02, "wavenumbers_per_cm": [3116, 3110, 3028, 2216, 2211, 2205, 1452, 1450, 1272, 958, 955, 937, 882, 879, 704, 520, 516, 220, 96, 80, 52, 49, 31, 20]}, "positions_Å": "Si50 5.94 -3.22 14.94; Si55 8.66 -0.50 14.93; Cl74 5.45 -2.72 16.87; Cl79 8.18 -0.01 16.87; Si81 6.87 0.97 20.21; H82 7.99 -0.01 20.19; H83 6.63 1.38 21.62; H84 7.30 2.17 19.44; C85 5.33 0.22 19.46; H86 5.50 -0.07 18.43; H87 5.02 -0.67 20.02; H88 4.50 0.93 19.47"}, "reactions": [{"sort": "a swap of its H for the face's Cl", "equation": "Cl* + SiH₃Me → H* + SiH₂MeCl", "reacting_bonds": {"where_the_path's_search_began": "in place of a Cl atom bonded to one Si", "bonds_to_form": ["Si81–Cl76", "H82–Si52"], "bonds_to_break": ["Cl76–Si52", "Si81–H82"]}, "outcome": "One saddle was found on the path. DFT relaxed another start at this site to a minimum with the by-product still adsorbed, and that gives the products on the surface. No way to it was joined.", "values": [{"quantity": "barrier, from the bound molecule to the highest saddle", "eV": {"r²SCAN+rVV10": 1.48, "HSE06-D3(BJ)": 1.44, "optB88-vdW": 1.44, "rev-vdW-DF2": 1.41, "ωB97M-V": 1.55}, "agreement": "The slab's 5 methods with dispersion span 0.14 eV, or 9% of r²SCAN+rVV10's value."}, {"quantity": "energy of the highest saddle, from the reactants apart", "eV": {"r²SCAN+rVV10": 1.29, "HSE06-D3(BJ)": 1.21, "optB88-vdW": 1.18, "rev-vdW-DF2": 1.23, "ωB97M-V": 1.33}, "agreement": "The slab's 5 methods with dispersion agree on the sign, and span 0.15 eV, or 12% of r²SCAN+rVV10's value."}, {"quantity": "reaction energy with all the products on the surface, from the reactants apart", "eV": {"r²SCAN+rVV10": -0.37, "HSE06-D3(BJ)": -0.38, "optB88-vdW": -0.41, "rev-vdW-DF2": -0.33, "ωB97M-V": -0.4}, "agreement": "The slab's 5 methods with dispersion agree on the sign, and span 0.08 eV, or 22% of r²SCAN+rVV10's value."}, {"quantity": "reaction energy with the by-product in the gas, from the reactants apart", "eV": {"r²SCAN+rVV10": -0.13, "HSE06-D3(BJ)": -0.08, "optB88-vdW": -0.07, "rev-vdW-DF2": -0.1, "ωB97M-V": -0.13}, "agreement": "The slab's 5 methods with dispersion agree on the sign, and span 0.06 eV, or 46% of r²SCAN+rVV10's value."}, {"quantity": "desorption energy of the by-product, which includes the surface's relaxation afterwards, with no barrier searched for", "eV": {"r²SCAN+rVV10": 0.25, "HSE06-D3(BJ)": 0.3, "optB88-vdW": 0.34, "rev-vdW-DF2": 0.23, "ωB97M-V": 0.28}, "agreement": "The slab's 5 methods with dispersion agree on the sign, and span 0.11 eV, or 44% of r²SCAN+rVV10's value."}], "states": [{"state": "the path's start", "is": "a minimum", "energy_eV": -0.18, "lengths_Å": {"Si81–Cl76": 3.72, "H82–Si52": 4.67, "Cl76–Si52": 2.06, "Si81–H82": 1.48}, "bonded_neighbours_Å": {"Si52": "Cl76 2.06, Si43 2.35, Si44 2.35, Si49 2.42", "Cl76": "Si52 2.06", "Si81": "H82 1.48, H83 1.49, H84 1.49, C85 1.87", "H82": "Si81 1.48"}, "loewdin_charges_e": {"Si52": 0.37, "Cl76": -0.19, "Si81": 0.72, "H82": -0.1, "mean of all atoms": 0.04}, "gap_eV": {"r²SCAN+rVV10": 1.5, "HSE06-D3(BJ)": 1.95}, "dipole_e_Å": -0.68}, {"state": "the saddle", "is": "a saddle", "energy_eV": 1.29, "lengths_Å": {"Si81–Cl76": 2.48, "H82–Si52": 1.6, "Cl76–Si52": 2.41, "Si81–H82": 1.74}, "angles_deg": {"Si52–Cl76–Si81": 78, "H82–Si81–Cl76": 71, "Cl76–Si52–H82": 74, "Si81–H82–Si52": 135}, "imaginary_wavenumber_per_cm": 277, "bonded_neighbours_Å": {"Si52": "H82 1.60, Si44 2.34, Si43 2.37, Si49 2.44, Cl76 2.41", "Cl76": "Si52 2.41, Si81 2.48", "Si81": "H84 1.48, H83 1.49, H82 1.74, C85 1.86, Cl76 2.48", "H82": "Si52 1.60, Si81 1.74"}, "loewdin_charges_e": {"Si52": 0.34, "Cl76": -0.31, "Si81": 0.9, "H82": -0.12, "mean of all atoms": 0.04}, "gap_eV": {"r²SCAN+rVV10": 1.51, "HSE06-D3(BJ)": 1.96}, "dipole_e_Å": -0.31}, {"state": "the path's end", "is": "a minimum", "energy_eV": -0.11, "lengths_Å": {"Si81–Cl76": 2.08, "H82–Si52": 1.48, "Cl76–Si52": 3.42, "Si81–H82": 2.9}, "bonded_neighbours_Å": {"Si52": "H82 1.48, Si43 2.35, Si44 2.36, Si49 2.39", "Cl76": "Si81 2.08", "Si81": "H84 1.48, H83 1.48, C85 1.85, Cl76 2.08", "H82": "Si52 1.48"}, "loewdin_charges_e": {"Si52": 0.17, "Cl76": -0.26, "Si81": 0.92, "H82": -0.05, "mean of all atoms": 0.04}, "gap_eV": {"r²SCAN+rVV10": 1.55, "HSE06-D3(BJ)": 1.99}, "dipole_e_Å": -0.24}, {"state": "the surface after the step", "is": "a minimum", "lengths_Å": {"H82–Si52": 1.49}, "bonded_neighbours_Å": {"Si52": "H82 1.49, Si44 2.36, Si43 2.36, Si49 2.41", "H82": "Si52 1.49"}, "loewdin_charges_e": {"Si52": 0.16, "H82": -0.02, "mean of all atoms": 0.04}, "gap_eV": {"r²SCAN+rVV10": 1.53, "HSE06-D3(BJ)": 1.97}, "band_edges_from_the_vacuum_eV": {"r²SCAN+rVV10": {"highest_filled": -6.16, "lowest_empty": -4.63}, "HSE06-D3(BJ)": {"highest_filled": -6.49, "lowest_empty": -4.51}}, "dipole_e_Å": -0.61}, {"state": "the leaving gas", "is": "a molecule of SiCH₅Cl", "lengths_Å": {"Si81–Cl76": 2.06}, "bonded_neighbours_Å": {"Cl76": "Si81 2.06", "Si81": "H84 1.48, H83 1.48, C85 1.85, Cl76 2.06"}, "loewdin_charges_e": {"Cl76": -0.28, "Si81": 0.96, "mean of all atoms": 0.05}, "homo_lumo_gap_eV": {"r²SCAN+rVV10": 7.51, "HSE06-D3(BJ)": 7.86}}, {"state": "the products together on the surface", "bonded_neighbours_Å": {"Si52": "H82 1.49, Si44 2.36, Si43 2.36, Si49 2.41", "Cl76": "Si81 2.07", "Si81": "H84 1.48, H83 1.48, C85 1.85, Cl76 2.07", "H82": "Si52 1.49"}, "loewdin_charges_e": {"Si52": 0.15, "Cl76": -0.28, "Si81": 0.94, "H82": -0.02, "mean of all atoms": 0.04}, "gap_eV": {"r²SCAN+rVV10": 1.53, "HSE06-D3(BJ)": 1.97}, "dipole_e_Å": -0.54}], "vibrations_at_its_top": {"method": "r²SCAN+rVV10, harmonic, with imaginary wavenumbers written as negative", "moving_atoms": "CH6ClSi3", "zero_point_energy_less_the_reactants_eV": 0.01, "wavenumbers_per_cm": [3136, 3106, 3019, 2266, 2171, 1717, 1443, 1433, 1267, 1176, 945, 898, 853, 743, 714, 685, 520, 442, 411, 387, 365, 347, 292, 264, 232, 196, 175, 121, 115, 64, 63, 44, -280]}, "positions_Å": {"the saddle": "Si43 4.00 1.45 13.73; Si44 6.72 4.16 13.69; Si49 3.22 4.91 14.89; Si52 4.98 3.22 14.96; Cl76 6.35 1.56 16.06; Si81 5.65 2.99 17.96; H82 5.10 3.71 16.47; H83 5.49 4.42 18.35; H84 4.39 2.25 18.20; C85 7.12 2.38 18.91; H86 8.05 2.74 18.46; H87 7.06 2.78 19.92; H88 7.16 1.29 18.94", "the surface after the step": "Si43 4.02 1.44 13.72; Si44 6.72 4.14 13.72; Si49 3.23 4.92 14.94; Si52 4.94 3.21 14.96; H82 5.30 2.85 16.36"}}, {"sort": "scission of its Si–H bond", "equation": "SiH₃Me → SiH₂Me* + H*, opening one of the face's Si–Si bonds", "reacting_bonds": {"where_the_path's_search_began": "with the molecule's Si brought to a Si atom bonded to one Cl and three Si, and its H to a Si atom bonded to four Si, across the bond between those", "bonds_to_form": ["Si81–Si49", "H82–Si41"], "bonds_to_break": ["Si81–H82", "Si49–Si41"]}, "outcome": "One saddle was found on the path.", "doubts": ["Some of these results are doubtful; see the notes after them."], "values": [{"quantity": "barrier, from the bound molecule to the highest saddle", "eV": {"r²SCAN+rVV10": 2.16, "HSE06-D3(BJ)": 2.1, "optB88-vdW": 2.15, "rev-vdW-DF2": 2.06, "ωB97M-V": 2.33}, "agreement": "The slab's 5 methods with dispersion span 0.27 eV, or 12% of r²SCAN+rVV10's value."}, {"quantity": "energy of the highest saddle, from the reactants apart", "eV": {"r²SCAN+rVV10": 1.96, "HSE06-D3(BJ)": 1.87, "optB88-vdW": 1.88, "rev-vdW-DF2": 1.88, "ωB97M-V": 2.11}, "agreement": "The slab's 5 methods with dispersion agree on the sign, and span 0.24 eV, or 12% of r²SCAN+rVV10's value."}, {"quantity": "reaction energy with all the products on the surface, from the reactants apart", "eV": {"r²SCAN+rVV10": 0.76, "HSE06-D3(BJ)": 0.67, "optB88-vdW": 0.66, "rev-vdW-DF2": 0.74, "ωB97M-V": 0.62}, "agreement": "The slab's 5 methods with dispersion agree on the sign, and span 0.14 eV, or 18% of r²SCAN+rVV10's value."}], "notes": ["HSE06-D3(BJ)'s values are less sure, since the program warned of the saddle (dispersion reference change)."], "states": [{"state": "the saddle", "is": "a saddle", "energy_eV": 1.96, "lengths_Å": {"Si81–Si49": 2.59, "H82–Si41": 2.02, "Si81–H82": 1.87, "Si49–Si41": 2.93}, "angles_deg": {"H82–Si81–Si49": 38, "Si41–Si49–Si81": 82, "Si81–H82–Si41": 139, "Si49–Si41–H82": 31}, "imaginary_wavenumber_per_cm": 903, "bonded_neighbours_Å": {"Si41": "Si37 2.32, Si50 2.34, Si34 2.36, Si49 2.93", "Si49": "H82 1.59, Cl73 2.15, Si48 2.38, Si52 2.40, Si81 2.59, Si41 2.93", "Si81": "H84 1.48, H83 1.49, H82 1.87, C85 1.85, Si49 2.59", "H82": "Si49 1.59, Si81 1.87"}, "loewdin_charges_e": {"Si41": -0.15, "Si49": 0.4, "Si81": 0.77, "H82": 0.02, "mean of all atoms": 0.04}, "gap_eV": {"r²SCAN+rVV10": 1.25, "HSE06-D3(BJ)": 1.62}, "dipole_e_Å": -0.32}, {"state": "the path's end", "is": "a minimum", "energy_eV": 0.76, "lengths_Å": {"Si81–Si49": 2.34, "H82–Si41": 1.5, "Si81–H82": 2.76, "Si49–Si41": 3.44}, "bonded_neighbours_Å": {"Si41": "H82 1.50, Si37 2.33, Si34 2.34, Si50 2.35", "Si49": "Cl73 2.12, Si81 2.34, Si52 2.41, Si48 2.43", "Si81": "H83 1.49, H84 1.49, C85 1.86, Si49 2.34", "H82": "Si41 1.50"}, "loewdin_charges_e": {"Si41": 0.15, "Si49": 0.29, "Si81": 0.62, "H82": -0.09, "mean of all atoms": 0.04}, "gap_eV": {"r²SCAN+rVV10": 1.58, "HSE06-D3(BJ)": 2.03}, "dipole_e_Å": -0.46}], "notes_on_the_results": {"doubts": ["The path's start lies 0.65 eV above the reactants apart. No path up to it was converged, so a higher saddle may lie there."]}}], "rates": {"about": "Rates are by transition-state theory, from each named method's energies on r²SCAN+rVV10's structures, with a value for each temperature. The spread is the range of the methods' logarithms. rev-vdW-DF2 and optB88-vdW are close kin, so their agreement shows little. Gases are ideal, with their translation, rigid rotation, symmetry number and spin. Calculated vibrations are r²SCAN+rVV10's harmonic ones, of the whole molecule and of the surface's light atoms that it engages. A small imaginary one counts as real, and any under 50 cm⁻¹ is raised to that. Estimated vibrations come from a rule of ours, which turns a gas's rigid motions into soft vibrations and is fitted to calculated ones, so their prefactors are only typical ones. On 919 calculated states, most of them outside that fit, it misses the free energy's thermal part by 12% on average (about 13-fold in a rate at 280 °C), and by far more with bulky ligands, so it's shifted to match a like calculated state where there is one. Every site is taken to cover 0.2 nm², to match the calculated one, to ignore its neighbours and to trap each molecule that strikes it while it's empty. Desorption follows from that by detailed balance. “At once” marks a constant over kT/h, about 10¹³ s⁻¹, where this theory fails and no spread is given. A reaction's rate is how fast an unreacted site is converted for good, if that were its only reaction. A product can fall back until its by-product leaves, or until a further step uses it up, which is assumed to take a second. Only the time that a site spends unreacted is counted, so a rate can exceed that step's. The rate includes the wait for a molecule, so it can't exceed the collisions, and methods that all reach that limit may still differ on the barrier. Tunnelling, other conformers and a weakly bound molecule's free gliding are left out, so the spread isn't the whole error. These are single steps on an ideal face, and not rates of growth.", "celsius": [150, 250, 350, 450], "gas_pressure_Pa": 10, "log10_collisions_with_a_site_per_second": [4.6, 4.5, 4.5, 4.5], "the_whole_molecule": {"vibrations": "calculated", "entropy_of_adsorption_J_per_mol_K_at_250_C_and_1_bar": -117, "desorption": {"log10_rate_constant_per_second": {"r²SCAN+rVV10": ["at once", "at once", "at once", "at once"], "rev-vdW-DF2": ["at once", "at once", "at once", "at once"], "optB88-vdW": [12.6, 13.0, "at once", "at once"], "HSE06-D3(BJ)": ["at once", "at once", "at once", "at once"], "ωB97M-V": ["at once", "at once", "at once", "at once"]}}, "log10_share_of_sites_taken_if_it_did_not_react": {"r²SCAN+rVV10": [-8.8, -9.1, -9.2, -9.3], "rev-vdW-DF2": [-9.0, -9.2, -9.4, -9.4], "optB88-vdW": [-8.0, -8.4, -8.7, -8.9], "HSE06-D3(BJ)": [-8.4, -8.8, -9.0, -9.1], "ωB97M-V": [-8.5, -8.9, -9.0, -9.2], "spread": [1.0, 0.8, 0.7, 0.5]}}, "reactions": [{"equation": "Cl* + SiH₃Me → H* + SiH₂MeCl", "vibrations": "calculated", "over_its_transition_state_from_the_bound_molecule": {"log10_prefactor_per_second_at_250_C": 10.9, "arrhenius_activation_energy_eV_at_250_C": {"r²SCAN+rVV10": 1.46, "rev-vdW-DF2": 1.38, "optB88-vdW": 1.42, "HSE06-D3(BJ)": 1.42, "ωB97M-V": 1.52}, "log10_rate_constant_per_second": {"r²SCAN+rVV10": [-6.5, -3.2, -1.0, 0.7], "rev-vdW-DF2": [-5.6, -2.5, -0.3, 1.2], "optB88-vdW": [-6.1, -2.8, -0.6, 1.0], "HSE06-D3(BJ)": [-6.1, -2.8, -0.6, 1.0], "ωB97M-V": [-7.3, -3.8, -1.5, 0.3], "spread": [1.7, 1.3, 1.2, 0.9]}}, "log10_reverse_rate_constant_per_second": {"r²SCAN+rVV10": [-8.0, -4.3, -1.7, 0.1], "rev-vdW-DF2": [-6.8, -3.3, -0.9, 0.8], "optB88-vdW": [-7.1, -3.5, -1.1, 0.6], "HSE06-D3(BJ)": [-7.2, -3.6, -1.2, 0.6], "ωB97M-V": [-8.8, -4.9, -2.3, -0.4], "spread": [2.0, 1.6, 1.4, 1.2]}, "desorption_of_its_by_product": {"log10_rate_constant_per_second": {"r²SCAN+rVV10": ["at once", "at once", "at once", "at once"], "rev-vdW-DF2": ["at once", "at once", "at once", "at once"], "optB88-vdW": [12.8, "at once", "at once", "at once"], "HSE06-D3(BJ)": ["at once", "at once", "at once", "at once"], "ωB97M-V": ["at once", "at once", "at once", "at once"]}}, "log10_chance_that_a_colliding_molecule_reacts_before_it_leaves": {"r²SCAN+rVV10": [-19.9, -16.8, -14.7, -13.1], "rev-vdW-DF2": [-19.2, -16.2, -14.2, -12.7], "optB88-vdW": [-18.6, -15.8, -13.8, -12.4], "HSE06-D3(BJ)": [-19.1, -16.1, -14.1, -12.6], "ωB97M-V": [-20.4, -17.2, -15.0, -13.4], "spread": [1.8, 1.4, 1.2, 1.0]}, "log10_rate_per_site_per_second_if_it_were_the_only_reaction": {"r²SCAN+rVV10": [-15.4, -12.3, -10.2, -8.6], "rev-vdW-DF2": [-14.6, -11.7, -9.7, -8.2], "optB88-vdW": [-14.1, -11.3, -9.3, -7.9], "HSE06-D3(BJ)": [-14.5, -11.6, -9.6, -8.1], "ωB97M-V": [-15.8, -12.7, -10.5, -8.9], "spread": [1.7, 1.4, 1.2, 1.0]}}, {"equation": "SiH₃Me → SiH₂Me* + H*, opening one of the face's Si–Si bonds", "note": "By r²SCAN+rVV10 at 250 °C its product mostly falls back, so its rate rests on the assumed further step, and would be higher if that is quicker.", "vibrations": "calculated and estimated", "over_its_transition_state_from_the_bound_molecule": {"log10_prefactor_per_second_at_250_C": 10.9, "log10_rate_constant_per_second": {"r²SCAN+rVV10": [-14.5, -9.7, -6.4, -4.0], "rev-vdW-DF2": [-13.3, -8.7, -5.6, -3.3], "optB88-vdW": [-14.4, -9.6, -6.3, -3.9], "HSE06-D3(BJ)": [-13.9, -9.1, -5.9, -3.6], "ωB97M-V": [-16.6, -11.3, -7.8, -5.2], "spread": [3.3, 2.6, 2.2, 1.9]}}, "log10_rate_per_site_per_second_if_it_were_the_only_reaction": {"r²SCAN+rVV10": [-23.4, -20.2, -19.0, -18.1], "rev-vdW-DF2": [-22.5, -20.0, -18.9, -18.0], "optB88-vdW": [-22.4, -19.3, -18.2, -17.5], "HSE06-D3(BJ)": [-22.3, -19.4, -18.3, -17.5], "ωB97M-V": [-25.1, -20.2, -17.9, -17.1], "spread": [2.8, 0.9, 1.1, 1.0]}}]}, "run_times": ["placing of the adsorbate's starts, by geometry alone: 2 s on 4 vCPUs (AMD EPYC).", "relaxations with a learned potential, and not DFT, 2 runs (88 atoms): 2 to 19 s each on one shared H100.", "anneals by molecular dynamics, and relaxations with a learned potential, and not DFT, 3 runs (80 to 88 atoms): 28 to 93 s each on one shared H100.", "search for poses with the learned potential PET-MAD-S 1.6.0 and D3 (88 atoms): 1,001 s on 16 vCPUs (AMD EPYC).", "r²SCAN+rVV10 relaxation, with the learned potential PET-MAD choosing the steps, 13 runs (80 to 88 atoms): 35 to 109 s each on 16 vCPUs (AMD EPYC, Intel Xeon).", "r²SCAN+rVV10 single point, with a search for lower electronic states, 14 runs (80 to 88 atoms): 51 to 162 s each on 16 vCPUs (AMD EPYC, Intel Xeon).", "r²SCAN+rVV10 relaxation of a molecule in the DFT code, with the learned potential PET-MAD choosing the steps, 2 runs (8 atoms): 48 to 121 s each on 8 vCPUs (Intel Xeon).", "r²SCAN+rVV10 single point of a molecule in the DFT code, with a search for lower electronic states, 2 runs (8 atoms): 32 to 48 s each on 8 vCPUs (AMD EPYC, Intel Xeon).", "search for the step's paths with the learned potential PET-MAD and D3(BJ), 2 runs (88 atoms): 1,624 to 2,207 s each on 16 vCPUs (AMD EPYC).", "first guesses at the step's saddles with the learned potential PET-MAD and D3(BJ), 2 runs (88 atoms): 313 to 397 s each on 16 vCPUs (AMD EPYC).", "searches for saddles and their ends with a learned potential, and not DFT, 6 runs (88 atoms): 15 to 195 s each on one shared H100.", "turning groups about their bonds, with no energies, 2 runs: 2 to 3 s each on 4 vCPUs (AMD EPYC).", "checks of the proposed structures with the learned potential PET-MAD and D3(BJ), 2 runs (88 atoms): 79 to 83 s each on 8 vCPUs (AMD EPYC).", "r²SCAN+rVV10 search for saddles and their ends in the DFT code, with the learned potential PET-MAD choosing the steps, 2 runs (88 atoms): 436 to 609 s each on 32 vCPUs (AMD EPYC).", "rev-vdW-DF2 single point of a molecule in the DFT code, with a search for lower electronic states, 2 runs (8 atoms): 53 to 67 s each on 8 vCPUs (Intel Xeon).", "optB88-vdW single point of a molecule in the DFT code, with a search for lower electronic states, 2 runs (8 atoms): 55 to 63 s each on 8 vCPUs (Intel Xeon).", "HSE06-D3(BJ) single point of a molecule in the DFT code, with a search for lower electronic states, 2 runs (8 atoms): 65 to 83 s each on 8 vCPUs (Intel Xeon).", "ωB97M-V single point of a molecule in the DFT code, with a search for lower electronic states, 2 runs (8 atoms): 57 to 173 s each on 8 vCPUs (AMD EPYC, Intel Xeon).", "rev-vdW-DF2 single point, with a search for lower electronic states, 3 runs (80 to 88 atoms): 36 to 44 s each on 16 vCPUs (AMD EPYC).", "optB88-vdW single point, with a search for lower electronic states, 3 runs (80 to 88 atoms): 37 to 51 s each on 16 vCPUs (AMD EPYC).", "HSE06-D3(BJ) single point, with a search for lower electronic states (80 atoms): 21 s on one H200.", "ωB97M-V single point, with a search for lower electronic states (80 atoms): 35 s on one H200.", "rev-vdW-DF2 single points on 4 structures in the DFT code, with a search for lower electronic states (88 atoms): 409 s on 16 vCPUs (Intel Xeon).", "optB88-vdW single points on 4 structures in the DFT code, with a search for lower electronic states (88 atoms): 374 s on 16 vCPUs (Intel Xeon).", "HSE06-D3(BJ) single points on 4 structures in the DFT code, with a search for lower electronic states (88 atoms): 953 s on 16 vCPUs (AMD EPYC).", "ωB97M-V single points on 4 structures in the DFT code, with a search for lower electronic states (88 atoms): 3,926 s on 16 vCPUs (AMD EPYC).", "rev-vdW-DF2 single points on 3 structures in the DFT code, with a search for lower electronic states (88 atoms): 141 s on 16 vCPUs (AMD EPYC).", "optB88-vdW single points on 3 structures in the DFT code, with a search for lower electronic states (88 atoms): 166 s on 16 vCPUs (AMD EPYC).", "HSE06-D3(BJ) single points on 3 structures in the DFT code, with a search for lower electronic states (88 atoms): 765 s on 16 vCPUs (AMD EPYC).", "ωB97M-V single points on 3 structures in the DFT code, with a search for lower electronic states (88 atoms): 12,086 s on 16 vCPUs (Intel Xeon).", "r²SCAN+rVV10 force constants by finite differences in the DFT code, 7 runs (80 to 88 atoms): 96 to 1,999 s each on 16 vCPUs (AMD EPYC, Intel Xeon).", "r²SCAN+rVV10 force constants by finite differences in the DFT code, 2 runs (8 atoms): 513 to 537 s each on 8 vCPUs (Intel Xeon).", "HSE06-D3(BJ) single point, with a search for lower electronic states, 2 runs (88 atoms): 243 to 264 s each on 16 vCPUs (AMD EPYC).", "ωB97M-V single point, with a search for lower electronic states, 2 runs (88 atoms): 1,012 to 2,517 s each on 16 vCPUs (AMD EPYC, Intel Xeon)."]}